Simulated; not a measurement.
{"formula": "Cu2(PO4)(OH)", "space_group": "P2_1/c", "property": "a calculation that gave no result", "of": {"calculation": "Bader's analysis"}, "method": {"name": "Bader's analysis, for the crystal as relaxed in r²SCAN+U (U = 3 eV on Cu)", "program": "dft"}, "notes": ["The remaining notes are on the crystal's structure and ground state.", "In our tests on ten oxides and oxychlorides of divalent Cu, the gap in r²SCAN with a U missed measured ones by 0.4 eV on average, and was from 1.0 too narrow to 0.4 too wide.", "r²SCAN+U can choose the wrong magnetic order, or give one to a crystal that really has none."], "structure": {"cell": {"a": 5.887, "b": 8.387, "c": 9.964, "beta": 126.12}, "sites": [["Cu", "4e", 0.1258, 0.126, 0.1376], ["Cu", "4e", 0.2478, 0.5018, 0.9983], ["H", "4e", 0.4118, 0.2102, 0.4224], ["P", "4e", 0.2395, 0.7483, 0.2333], ["O", "4e", 0.1103, 0.7291, 0.8278], ["O", "4e", 0.1349, 0.5879, 0.1341], ["O", "4e", 0.1379, 0.6161, 0.6027], ["O", "4e", 0.3772, 0.1034, 0.376], ["O", "4e", 0.4406, 0.2493, 0.6454]], "relaxed_in": "r²SCAN+U (U = 3 eV on Cu)", "starting_structure": "a measured one from the Crystallography Open Database"}, "ground_state": {"method": "r²SCAN+U", "program": "dft", "energy_above_hull_meV_per_atom": 0, "magnetic_order": "antiferromagnetic"}, "notes_on_the_results": {"notes": ["The DFT code has no result, since this run didn't finish.", "The remaining notes are on the crystal's structure and ground state.", "The crystal's relaxation began in space group Pnnm with 36 atoms in the primitive cell, and didn't keep that symmetry."]}, "run_times": {"this_calculation": ["r²SCAN+U single point with Bader charges, stopped by an error, 2 runs (72 atoms, 64 k-points, spin-polarised): 17 to 18 min each on 16 vCPUs (AMD EPYC).", "r²SCAN+U single point with Bader charges, stopped by an error (72 atoms, 64 k-points, spin-polarised): 21 min on 32 vCPUs (Intel Xeon).", "Together these used 21 vCPU-hours."]}}